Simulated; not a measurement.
{"formula": "LaUO2I2", "space_group": "P4mm", "property": "Bader charges", "method": {"name": "r²SCAN+rVV10, with Bader's analysis of the density", "program": "our DFT code", "known_error": "In our tests on over 100 crystals, our DFT code's and VASP's mean charges of an element differed by 0.01 e in the median, and by about 0.3 e at most, in perchlorates, where our DFT code's match a calculation with all the electrons."}, "notes": ["A Bader charge is not an oxidation state: in a salt it's usually smaller, and in an alloy it also counts how the atoms share the space.", "Our own script averages the atoms' charges, and gives any maximum of the density on a bond between two like atoms of a non-metal or metalloid to those atoms.", "The values leave out spin–orbit coupling.", "The remaining notes are on the crystal's structure and ground state.", "A partly filled 5f shell has several states in r²SCAN, and a calculation can end in one that is up to 0.1 eV per atom above the lowest, with another gap and another ranking of the magnetic orders.", "The ground state's moments on uranium are the spins alone, without the orbital moments that spin–orbit coupling brings. The real moments on uranium, and their order, may be quite different, or they may vanish.", "r²SCAN puts the filled 5f levels of uranium too high and the empty ones too low, so the real gap may be much wider than r²SCAN's, as it was by 1.5 to 2 eV in our tests of three dioxides.", "With spin–orbit coupling a gap in r²SCAN+rVV10 is usually too narrow, so it needn't be nearer the real one than the gap without.", "r²SCAN+rVV10 can choose the wrong magnetic order, or give one to a crystal that really has none."], "caution": "The crystal's structure or ground state is in some doubt; see the notes after the results.", "values": {"mean_charges_e": {"La": 2.04, "U": 2.07, "O": -1.36, "I": -0.7}, "mean_basin_volumes_Å3": {"La": 19.8, "U": 20.9, "O": 12.8, "I": 43.6}}, "structure": {"cell": {"a": 4.096, "c": 9.15}, "sites": [["La", "1a", 0, 0, 0], ["U", "1b", 0.5, 0.5, 0.2644], ["O", "2c", 0.5, 0, 0.1334], ["I", "1a", 0, 0, 0.4606], ["I", "1b", 0.5, 0.5, 0.7949]], "relaxed_in": "r²SCAN+rVV10", "starting_structure": "a calculated one from the Open Quantum Materials Database"}, "ground_state": {"method": "r²SCAN+rVV10", "program": "our DFT code", "energy_above_hull_meV_per_atom": 2, "magnetic_order": "antiferromagnetic"}, "notes_on_the_results": {"notes": ["The remaining notes are on the crystal's structure and ground state.", "In its magnetic order, a distortion strains the crystal by up to 0.8% and shifts atoms by up to 0.01 Å, which is averaged out in the structure that is given.", "The ground state's band edges weren't searched for again with spin–orbit coupling, so its gap with that may be too wide."]}, "run_times": {"this_property": ["Our DFT code, r²SCAN+rVV10 single point with Bader charges (24 atoms, 64 k-points, spin-polarised): 4.2 min on 16 vCPUs (Intel Xeon)."]}}